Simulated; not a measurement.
{"formula": "C5H8N4O2", "space_group": "Pca2_1", "property": "refractive index and optical absorption", "method": {"name": "r²SCAN+rVV10 by independent particles, moved to HSE06's gap, without excitons, local fields, phonons or spin–orbit coupling", "program": "dft", "known_error": "In our tests on three crystals of molecules or rare-gas atoms the refractive index was 6 to 9% too high, partly because their relaxed cells are denser than the measured ones."}, "notes": ["Local fields, which are strong in a molecule or a molecular ion, would lower the index most along its bonds, and can halve the birefringence, though they hardly changed a carbonate's.", "The onsets rest on HSE06's gap, which is too narrow in such crystals, and leave out excitons, which lower a real edge and so take back much of that error, or reverse it. In our two tests, that gap lay 0.3 and 0.4 eV above the measured edge of absorption.", "Coordinates of k are in the reciprocal axes of the conventional cell.", "The remaining notes are on the crystal's structure and ground state.", "In a crystal of molecules, the gap in r²SCAN+rVV10 was typically 35 to 45% narrower than by G₀W₀ in our tests."], "structure": {"cell": {"a": 9.671, "b": 10.93, "c": 6.395}, "sites": [["C", "4a", 0.0302, 0.1784, 0], ["C", "4a", 0.0639, 0.0468, 0], ["C", "4a", 0.122, 0.584, 0.1825], ["C", "4a", 0.1245, 0.2556, 0.1332], ["C", "4a", 0.1604, 0.4576, 0.2549], ["H", "4a", 0.0128, 0.6023, 0.2109], ["H", "4a", 0.0382, 0.2129, 0.8399], ["H", "4a", 0.0771, 0.8086, 0.5484], ["H", "4a", 0.1341, 0.4421, 0.4188], ["H", "4a", 0.1419, 0.5957, 0.0158], ["H", "4a", 0.182, 0.6527, 0.2668], ["H", "4a", 0.211, 0.0336, 0.4943], ["H", "4a", 0.2299, 0.4376, 0.7342], ["O", "4a", 0.0808, 0.3716, 0.1312], ["O", "4a", 0.2259, 0.2201, 0.2254], ["N", "4a", 0.0278, 0.0434, 0.4977], ["N", "4a", 0.0448, 0.8512, 0.9886], ["N", "4a", 0.1757, 0.8742, 0.9859], ["N", "4a", 0.1894, 0.9962, 0.9925]], "relaxed_in": "r²SCAN+rVV10", "starting_structure": "a measured one from the Crystallography Open Database"}, "values": {"refractive_index_at_long_wavelengths": 1.63, "electronic_permittivity": 2.64, "refractive_index_at_589_nm": 1.64, "refractive_index_at_589_nm_by_polarisation": {"along a": 1.7, "along b": 1.71, "along c": 1.52}, "birefringence_at_long_wavelengths": 0.18, "birefringence_at_589_nm": 0.189, "abbe_number": 53, "onset_of_direct_absorption_at_1_per_μm_eV": 6.4, "onset_above_band_gap_eV": 0.0, "onset_of_direct_absorption_at_10_per_μm_eV": 6.42, "direct_absorption_at_589_nm_per_μm": 0, "efficiency_of_an_ideal_solar_cell_0.5_μm_thick_by_direct_absorption_percent": 0.0}, "ground_state": {"method": "r²SCAN+rVV10", "program": "dft", "energy_above_hull_meV_per_atom": 258, "magnetic_order": "none"}, "notes_on_the_results": {"notes": ["Every transition is moved up by 1.18 eV, which makes the least direct gap 6.40 eV, as in HSE06. That is also its band gap.", "The transition across r²SCAN+rVV10's least direct gap, at the zone-boundary point k = (0, 0.5, 0), is weak: its Kane energy 2|p|²/m is 0.51 eV, as a mean over polarisations (1.5 along a, 0.00 along b and 0.00 along c). The first transition at that point whose mean Kane energy is 1 eV or more lies 0.82 eV higher. But absorption is strong just above that gap, so the transition across the least direct gap doesn't describe the edge.", "The polarisations' onsets lie close together: their spread, from where one reaches 1 per μm to where all do, is 0.05 eV.", "Up to 13 eV, the mean ε₂, smoothed by 0.1 eV, has peaks of 0.62 at 6.5 eV and 4.2 at 8.2 eV.", "The remaining notes are on the crystal's structure and ground state.", "Its volume ends 5% smaller than in the measured structure from which it began. The calculation leaves out thermal and zero-point expansion."]}, "run_times": {"this_property": ["HSE06 single point with band energies (76 atoms, 12 k-points, bands at 6 k-points): 33 s on 32 vCPUs (AMD EPYC).", "r²SCAN+rVV10 single point with independent-particle optics (76 atoms, 24 k-points, 12-point k-mesh for the optics, 292 bands, k·p interpolation between the k-points): 53 s on 16 vCPUs (AMD EPYC).", "r²SCAN+rVV10 single point with independent-particle optics (76 atoms, 24 k-points, 1 k-point for the optics, 118 empty bands): 42 s on 16 vCPUs (AMD EPYC).", "Together these used 43 vCPU-minutes."]}}